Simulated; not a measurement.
{"formula": "Na2HgMnCl6", "space_group": "P2_1/c", "property": "magnetic ground state among collinear orders", "method": {"name": "r²SCAN+U (U = 1.7 eV on Mn)", "program": "dft", "known_error": "On oxides and halides with a U in our tests, it told rightly whether a magnet has a net moment or is an antiferromagnet in 158 of 184, missed measured ordered moments by 0.3 μB on average, and gave an order to 10 of 11 that really have none. Its competing phases and elements may have used any of our builds. Put on one zero, their energies agreed within 0.13 meV per atom in nine of ten, but about one magnetic run in fifty ended in another state."}, "notes": ["The moments are spins alone, and a site's is that within a sphere whose radius is about 0.4 of its atom's shortest bond.", "The values with spin–orbit coupling rest on a further run, with no atom moved and the spins started along c. All the others leave it out.", "In our tests on five chlorides and bromides, the gap in r²SCAN with a U was up to 1.5 eV too narrow."], "caution": "Some of these results are doubtful; see the notes after them.", "values": {"magnetic_order": "antiferromagnetic", "kind_of_order_is_decided_in_this_method": true, "net_moment_μB_per_formula_unit": 0.0, "site_moments_μB": {"Mn": [4.47, -4.47]}, "with_spin_orbit": {"sizes_of_spin_moments_μB": {"Mn": 4.47}}, "without_it_on_the_same_k_points": {"sizes_of_spin_moments_μB": {"Mn": 4.47}}, "list_of_orders": [{"order": "the ground state's order (spins opposed in all of the Mn–Mn pairs at 6.62 Å, half at 6.90 Å and all at 7.10 Å)", "energy_meV_per_magnetic_atom": -5.4}, {"order": "spins opposed in none of the Mn–Mn pairs at 6.62 Å, all at 6.90 Å and none at 7.10 Å", "energy_meV_per_magnetic_atom": -4.5}, {"order": "spins opposed in none of the Mn–Mn pairs at 6.62 Å, half at 6.90 Å and all at 7.10 Å", "energy_meV_per_magnetic_atom": -3.8}, {"order": "spins opposed in all of the Mn–Mn pairs at 6.62 Å, half at 6.90 Å and none at 7.10 Å", "energy_meV_per_magnetic_atom": -3.2}, {"order": "parallel spins", "energy_meV_per_magnetic_atom": 0}]}, "structure": {"cell": {"a": 6.617, "b": 7.105, "c": 11.836, "beta": 123.63}, "sites": [["Na", "4e", 0.2163, 0.0913, 0.7492], ["Hg", "2a", 0, 0, 0], ["Mn", "2d", 0.5, 0, 0.5], ["Cl", "4e", 0.1224, 0.1798, 0.4327], ["Cl", "4e", 0.2549, 0.6923, 0.4297], ["Cl", "4e", 0.3976, 0.0475, 0.2597]], "relaxed_in": "r²SCAN+U (U = 1.7 eV on Mn)", "starting_structure": "a calculated one from the Alexandria database"}, "ground_state": {"method": "r²SCAN+U", "program": "dft", "energy_above_hull_meV_per_atom": 32}, "notes_on_the_results": {"notes": ["By their coarse meshes of k-points, the list's energies can be several meV off.", "Spins are opposed in all of the Mn–Mn pairs at 6.62 Å and in half at 6.90 Å. The spins form alternating (1 1 −1) layers, 4.8 Å apart. With its spins parallel, the net moment is 5.00 μB per formula unit, which counts the spin outside the spheres too.", "This is the lowest state found from eight collinear starts. The list's distances and energies, per Mn, are from rougher runs with fewer k-points, on the structure relaxed from parallel spins. With the full k-points, and relaxed only where that promised a gain, this state lies 5.4 meV per Mn below parallel spins. Relaxing this order promised next to no gain, so its structure is the one to which the parallel start relaxed. The list leaves out further states, from −3.2 up."]}}